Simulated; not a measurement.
{"fragment": "AlCl", "formula": "AlCl", "covered_by": "Cl*, 6 in the cell, or 5.9 a nm²", "face": "RhAl(110)", "about": "Part of a network of reactions for the thermal atomic layer deposition of RhAl on itself. The slab was cut from the crystal at rev-vdW-DF2's lattice (a = 2.990 Å), and is 6.4 Å thick, with its lowest 50% of atoms held and Al and Rh outermost. In rev-vdW-DF2 it had the lowest surface energy of 8 endings of 5 low-index faces that aren't polar, each in its smallest cell, at chemical potentials midway between those of the film's equilibria with its two neighbouring solids. In rev-vdW-DF2's tests of this slab with Cl, CO and an adatom, a finer k-mesh than the energies' moved an energy of adsorption by up to 0.04 eV (2.3%), a wider cell (where the site was the same) by 0.009 eV (0.5%), and more held layers by 0.06 eV (3.7%), where the percentages are of those energies' mean size.", "method": "Plane-wave PAW DFT in our DFT code. rev-vdW-DF2 made the structures and vibrations, from starts that learned potentials proposed, and r²SCAN+rVV10, optB88-vdW and RPBE are single points on those structures. optB88-vdW is close kin to rev-vdW-DF2, so their agreement shows little. RPBE has no dispersion, so it binds large fragments too weakly, to the slab and to each other. A star marks what is adsorbed. Energies are electronic, with no zero-point energy unless they say so. PET-MAD ran with D3 dispersion. The slab is Al32Rh32, with its lowest 32 atoms held, in a cell of 1.01 nm² by 25 Å, with a dipole correction. Its k-mesh is 2×2 shifted for structures and 3×3 for energies, which are extrapolated from a Gaussian smearing of 0.2 eV. Each energy had a search for lower electronic states. rev-vdW-DF2's also tested for a magnet, and the other methods have spin only where it found one. In a bond or a structure the slab's atoms are marked (s) and the layer's (l), and z is from the slab's highest atom under the layer alone. Atoms count as bonded within 1.22 times the sum of their covalent radii plus 0.1 Å, and hollows of different stacking aren't told apart. Wavenumbers are with the slab held still, so by the reduced mass the stretch of a bond to one of its atoms is too low, by up to about half where that atom is much the lighter. The layer is held still too, so the stretch of a heavy atom's bond to one of its light atoms can be several times too low. The layer's copies are spectators, and whatever the equation names is added to them. Every structure has that same count, which stay whole on the slab but are arranged anew, and its energy is taken against the layer alone, as its own search arranged it, which needn't be the lowest way. What is added can squeeze the spectators into the rest of a small cell, which can cost more than on a wide face at this coverage. Only a metal atom that is added, bare or in a complex, may bond to spectators, and not if one of its ligands is their like. Any other bond to one counts as another species, and so as another step. Whether such a layer would form, or last at a process's temperature, isn't tested here.", "the_layer_alone_in_rev-vdW-DF2": {"copies_by_their_bonds": {"Cl to 1 Al and 1 Rh": 4, "Cl to 1 Al and 2 Rh": 2}}, "known_errors": ["Against 9 binding energies of H, O and small molecules on Ru, Rh and Ir, derived from measurements, the mean absolute error was 0.33 eV (29% of the mean size) in rev-vdW-DF2, 0.49 (43%) in r²SCAN+rVV10, 0.33 (29%) in optB88-vdW and 0.29 (25%) in RPBE. In rev-vdW-DF2, all of them were too strong. RPBE's error is mostly that of NH₃ and two alkanes, which it binds too weakly or not at all. In rev-vdW-DF2, 7 differences between them of over 0.2 eV (0.61 on average) were 25% off, and 100% had the right sign. So rev-vdW-DF2 missed our pass mark (0.2 eV and 25%, with differences under 50% off and 85% right in sign). Trends between faces are barely tested. No measured case had a halogen, a precursor or a large ligand, or was on Mo or a compound.", "In all 26 whole reactions that were checked against tabulated enthalpies (of metal halides, carbonyls and RuO₄), all four methods put the way from the gaseous precursor to the film too far uphill, by a mean 1.6 to 1.9 eV a molecule (47% to 57% of the mean size). Their spread doesn't show this error, and how it's shared among the steps is unknown.", "That check is of clean faces. Among spectators only two values were checked, water's binding among O on Ru and CO's barrier to burning among O on Rh (with 0.44 of a layer, against the measured 0.5), and the mean absolute error was 0.18 eV (20% of the mean size) in rev-vdW-DF2, 0.33 (37%) in r²SCAN+rVV10, 0.18 (21%) in optB88-vdW and 0.27 (30%) in RPBE. These are too few for a pass.", "A lower arrangement may exist. A fragment that is no step's reactant has seldom had such a start.", "Of 161 random states and tops on covered faces, a search twice as long from another seed found one lower by over 0.1 eV for 29 (18%), by 1.12 eV at most, and only a higher one for 25. It found one for 1 of the 2 that had none.", "In 14 random cases with no spin in the narrower cells, VASP's r²SCAN+rVV10 gave the saddles' heights over their two ends within 0.008 eV of this program's on average (1.0% of their mean size), and 0.04 eV at worst."], "search": "The learned potential PET-MAD relaxed 64 starts, and then 32 changes to the lowest. Some were set aside, as it bonded to a spectator (28 starts); a spectator rose out of contact with the slab (7 starts). Another learned potential relaxed the lowest again. DFT relaxed 5 of the proposed structures.", "reaction": "AlCl(g) → AlCl*", "its_energy_eV": {"covered": {"rev-vdW-DF2": -2.47, "r²SCAN+rVV10": -2.82, "optB88-vdW": -2.41, "RPBE": -1.87, "range": "0.95 eV, 40% of their mean size (0.41 eV without RPBE)", "signs": "agree"}, "clean": {"rev-vdW-DF2": -3.03, "r²SCAN+rVV10": -3.56, "optB88-vdW": -2.96, "RPBE": -2.67}}, "rise_from_the_clean_face_eV": {"rev-vdW-DF2": 0.56, "r²SCAN+rVV10": 0.74, "optB88-vdW": 0.55, "RPBE": 0.8, "range": "0.25 eV, 38% of their mean size (0.19 eV without RPBE)", "signs": "agree"}, "in_rev-vdW-DF2": {"bonded": "Al to 2 Al and 2 Rh", "bonded_on_the_clean_face": "Al to 2 Al and 2 Rh", "bonds_to_the_slab_Å": {"Al1–Rh(s)": [2.42, 2.5], "Al1–Al(s)": [2.86, 2.89]}, "own_bonds_Å": {"Al1–Cl2": 2.09}, "bader_charge_e": 0.96, "bader_charges_e": {"Al1": 1.74, "Cl2": -0.78}, "work_function_eV": {"the_layer_alone": 5.65, "with_it": 5.74}, "wavenumbers_cm-1": "50 58 144 156 184 562", "to_the_nearest_spectators_Å": ["Al1–Cl(l) 3.37", "Al1–Cl(l) 3.37", "Al1–Cl(l) 3.62"], "structure_Å": "Al1 0.00 0.00 1.70; Cl2 0.00 -0.06 3.79; Al(s) -1.80 1.12 -0.23; Al(s) 1.73 -1.37 -0.16; Rh(s) -0.83 -1.28 -0.28; Rh(s) 0.81 1.06 -0.32; Cl(l) -1.55 2.99 1.85; Cl(l) 3.33 -0.55 1.83; Cl(l) -3.61 0.05 1.88"}, "doubts": ["Some of these results are doubtful; see the notes after them."], "notes_on_the_results": {"doubts": ["In rev-vdW-DF2 3 of 5 starts of AlCl* didn't stay as they were. The lowest of those bonded to a spectator, or changed or pushed off one, 0.45 eV below the given state, which may be short-lived."]}, "run_times": ["a search for a fragment's layers with the learned potential PET-MAD (80 atoms): 2,173 s on 16 vCPUs (AMD EPYC).", "anneals by molecular dynamics, and relaxations with a learned potential, and not DFT (70 atoms): 98 s on one shared H100.", "relaxations with a learned potential, and not DFT, 2 runs (70 to 72 atoms): 1 to 2 s each on one shared H100.", "rev-vdW-DF2 relaxation of a slab in our DFT code, 10 runs (70 to 72 atoms): 57 to 301 s each on 16 vCPUs (AMD EPYC, Intel Xeon).", "rev-vdW-DF2 single point on a slab in our DFT code, with a search for lower electronic states, 4 runs (70 to 72 atoms): 27 to 243 s each on 16 vCPUs (AMD EPYC, Intel Xeon).", "a search for a fragment's poses with the learned potential PET-MAD (66 atoms): 91 s on 16 vCPUs (AMD EPYC).", "a search for a fragment's poses among spectators with the learned potential PET-MAD (72 atoms): 251 s on 16 vCPUs (Intel Xeon).", "r²SCAN+rVV10 single point on a slab in our DFT code, with a search for lower electronic states, 2 runs (70 to 72 atoms): 100 to 138 s each on 16 vCPUs (AMD EPYC, Intel Xeon).", "optB88-vdW single point on a slab in our DFT code, with a search for lower electronic states, 2 runs (70 to 72 atoms): 37 to 39 s each on 16 vCPUs (AMD EPYC, Intel Xeon).", "RPBE single point on a slab in our DFT code, with a search for lower electronic states, 2 runs (70 to 72 atoms): 25 to 68 s each on 16 vCPUs (AMD EPYC, Intel Xeon).", "rev-vdW-DF2 force constants of an adsorbate by finite differences in our DFT code (72 atoms): 166 s on 16 vCPUs (Intel Xeon)."]}